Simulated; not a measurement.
{"formula": "Ba2O", "space_group": "P4/nmm", "property": "electron–phonon coupling and superconductivity", "method": {"name": "An attempt at harmonic phonons and their coupling to the electrons by linear response in r²SCAN, without spin–orbit coupling, and then at the isotropic Eliashberg equations, with an assumed μ* of 0.13, the conventional value (arXiv:cond-mat/9604124), which we take at the phonons' root mean square energy", "program": "dft", "known_error": "In our tests, several metals that have been made had an imaginary phonon in PBEsol, and of the 48 that didn't, three had one in r²SCAN."}, "notes": ["The second relaxation and the linear response have no dispersion forces."], "caution": "Some of these results are doubtful; see the notes after them.", "values": {"electron_phonon_coupling_lambda": null, "superconducting_temperature_K": null}, "structure": {"origin_choice": 2, "cell": {"a": 5.083, "c": 9.49}, "sites": [["Ba", "2a", 0.75, 0.25, 0], ["Ba", "2c", 0.25, 0.25, 0.3463], ["O", "2c", 0.25, 0.25, 0.0896]], "relaxed_in": "r²SCAN+rVV10", "starting_structure": "a calculated one from the Open Quantum Materials Database"}, "ground_state": {"method": "r²SCAN+rVV10", "program": "dft", "energy_above_hull_meV_per_atom": 52, "magnetic_order": "none"}, "notes_on_the_results": {"notes": ["No value is given. It is a semimetal or a poor metal, with a plasma energy of 0.7 eV in r²SCAN, whose few carriers depend too much on the functional and the mesh. There were 2 runs, in which the phonons' mesh, the k-points and the Fermi surface's mesh stood for supercells of the following widths. At 14, 28 and 84 Å, some phonons came out imaginary between the calculated wavevectors. At 18, 36 and 108 Å, the plasma energy was too low, and λ was 0.049.", "The run's numbers follow all the same. They may be far off.", "The DFT code relaxed the crystal again in r²SCAN, where its volume is 2.1% larger. Linear response gave its harmonic phonons and their coupling to the electrons, on a mesh that stands for a supercell 18 Å wide. The electrons' smearing of 0.4 eV, with which the phonons were calculated, can hide a weak charge-density wave. For the sums over the Fermi surface, the phonons and their coupling were interpolated onto a much denser mesh.", "Coupling: λ = 0.05, with 0.14 states per eV per atom at r²SCAN's Fermi level. The density of states is averaged over much less than 0.1 eV, and a mean over that range differs from it. The phonons that couple have a logarithmic mean of 9.1 meV and a root mean square of 17.7 meV, so λ⟨ω²⟩ = 15 meV². That product goes inversely as the mass of the atoms that move, so it weighs light atoms most, and compares the strength of scattering only between crystals of like masses. The highest phonon is 42.4 meV.", "Phonons under 8.8 meV give half of λ. By wavevector, the 21% of the zone that couples most strongly gives half. The three lowest of the 18 branches give 30%. By the atoms that move, Ba gives 0.04 and O gives 0.01.", "Transition: the isotropic Eliashberg equations give none down to 0.1 K with an assumed repulsion of μ* = 0.13, or even 0.10.", "The coupling makes the electrons 1 + λ = 1.05 times as heavy, and with that their heat capacity over the temperature is γ = 1.05 mJ/(mol K²) per formula unit. The bands alone give a plasma energy of E = 0.7 eV and a Fermi speed of v = 0.25 × 10⁶ m/s, in the mean over directions. With no isotropic transition, no gap, penetration depth or coherence length is given.", "With an eighth of the points on the mesh for the Fermi surface, λ comes out 51% higher. That is usually mostly the coarser mesh's own error, and no error bar. The full mesh's density of states is within 3% of the converged one. These numbers are from the run at 18, 36 and 108 Å. At q = (0, 0, 0.5) and q = (0.5, 0, 0.5) in the reciprocal axes of the cell that is given, where a distortion would double the primitive cell, the phonons are merely interpolated, so an instability there could be missed. The usual correction of the interpolated phonons, from a finer mesh of k-points, couldn't be had, so they are interpolated plainly, which can put λ a fifth or more off.", "The remaining notes are on the crystal's structure and ground state.", "Another structure of this formula, one from our own calculations in space group Ibam, lies 30 meV per atom below the crystal."]}, "run_times": {"this_property": ["r²SCAN single point (6 atoms, 75 k-points): 4 s on 4 vCPUs (Intel Xeon 6975P-C).", "r²SCAN relaxation, 2 runs (6 atoms): 8 s (192 k-points, 4 steps) and 12 s (384 k-points, 2 steps) on 4 vCPUs.", "r²SCAN DFPT electron–phonon coupling with its ground state, Boltzmann resistivity and Eliashberg equations, stopped early after an imaginary phonon (6 atoms, 64 k-points, 8-point q-mesh): 9.0 min on 16 vCPUs (Intel Xeon).", "r²SCAN DFPT electron–phonon coupling with its ground state, Boltzmann resistivity and Eliashberg equations (6 atoms, 144 k-points, 18-point q-mesh, 3,888-point fine k- and q-mesh): 9.2 min on 60 vCPUs (AMD EPYC).", "Together these used 12 vCPU-hours."]}}